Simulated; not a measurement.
{"material": "amorphous Al₇₈P₂₂ oxide", "nominal_atomic_percent": {"Al": 28.68, "O": 63.24, "P": 8.09}, "how_its_cells_were_made": "The learned potential PET-MAD-S 1.6 cooled 6 melts of about 99 atoms (starting temperature 3300 to 4200 K) at 73 to 93 K/ps, with its pressure corrected to DFT's, to 45% of their starting temperature, and then to 300 K in a few ps. VASP, in r²SCAN+rVV10 without spin, then relaxed each glass's atoms and volume at 0 K. Springs kept the hot anions from pairing. So fast a quench leaves more disorder than a real glass has, and the composition may really crystallise or unmix.", "cell": "Number 6 of 6. One cell's values scatter about the glass's.", "atoms_in_the_cell": {"Al": 28, "O": 62, "P": 8}, "structure": {"method": "A learned potential's quench, last relaxed in r²SCAN+rVV10 by our DFT code.", "cubic_cell_side_angstrom": 10.432, "positions_angstrom": {"Al": [[4.0, 3.79, 0.65], [6.67, 9.16, 10.37], [8.72, 8.16, 8.81], [1.12, 4.24, 0.18], [8.05, 2.2, 6.68], [6.31, 7.79, 7.55], [3.45, 9.28, 3.67], [4.86, 2.32, 6.91], [6.28, 8.67, 3.21], [0.03, 6.11, 8.47], [2.23, 3.95, 6.12], [8.78, 2.31, 0.6], [1.68, 7.5, 9.78], [5.09, 0.45, 1.42], [4.64, 5.66, 3.11], [6.11, 3.28, 2.15], [8.85, 2.49, 3.55], [8.64, 5.63, 6.48], [2.57, 0.97, 2.34], [2.45, 0.84, 5.82], [6.5, 10.37, 7.12], [8.18, 9.44, 5.36], [6.07, 2.07, 9.47], [2.98, 1.67, 9.64], [8.9, 3.7, 8.85], [8.26, 6.18, 0.42], [6.39, 1.09, 4.36], [10.41, 8.25, 3.71]], "O": [[7.34, 9.3, 8.62], [10.1, 3.27, 10.32], [4.83, 8.44, 4.1], [9.78, 9.12, 2.32], [6.22, 9.39, 1.63], [4.41, 4.08, 2.35], [6.0, 0.48, 10.27], [7.23, 10.02, 3.97], [9.16, 0.6, 0.8], [7.99, 6.98, 7.62], [10.32, 5.81, 6.83], [1.25, 4.51, 1.93], [3.25, 5.19, 6.77], [2.68, 0.33, 4.2], [5.7, 1.61, 2.81], [8.63, 5.7, 2.1], [4.98, 9.24, 7.86], [6.65, 5.59, 0.15], [6.76, 8.8, 6.19], [4.18, 5.53, 10.39], [3.61, 1.64, 0.96], [9.54, 2.1, 7.91], [6.57, 1.75, 7.71], [10.15, 3.6, 3.68], [4.39, 2.19, 8.64], [0.05, 7.85, 8.96], [8.24, 4.0, 7.18], [2.85, 8.05, 8.6], [8.17, 7.9, 0.05], [5.4, 0.91, 5.81], [0.77, 1.24, 6.28], [1.4, 1.44, 8.73], [6.55, 4.88, 3.14], [1.86, 2.42, 3.04], [8.39, 5.5, 4.71], [3.29, 10.31, 9.42], [5.53, 7.7, 9.9], [5.41, 3.96, 6.5], [1.86, 4.42, 4.47], [1.86, 8.43, 3.49], [0.43, 6.71, 2.93], [7.75, 2.71, 9.71], [3.71, 10.0, 2.12], [7.36, 7.31, 3.47], [1.3, 5.75, 9.65], [2.98, 6.3, 2.88], [2.54, 3.4, 10.15], [5.38, 6.37, 7.19], [7.95, 2.84, 2.07], [3.19, 2.42, 6.15], [9.71, 0.99, 3.22], [9.12, 5.41, 9.47], [1.08, 0.33, 1.57], [5.62, 3.12, 0.43], [1.02, 3.5, 7.34], [2.83, 9.96, 6.94], [5.26, 6.81, 1.82], [7.67, 2.35, 4.84], [1.89, 7.67, 1.07], [8.17, 0.41, 6.41], [4.76, 5.72, 4.85], [9.62, 8.56, 5.15]], "P": [[1.83, 7.15, 2.51], [3.47, 9.41, 8.22], [0.62, 2.03, 7.58], [10.06, 0.15, 1.98], [7.76, 5.85, 3.36], [5.37, 6.42, 0.33], [1.18, 3.74, 3.27], [4.71, 5.32, 6.32]]}}, "density": {"method": "The volume that VASP's r²SCAN+rVV10 gave after the learned potential's quench.", "known_error": "It was 4% from the measured density (root mean square) in 45 oxide glasses and dense films.", "g_per_cm3": 2.92}, "thermal_conductivity": {"method": "Calculated by the harmonic theory of Allen and Feldman, in r²SCAN+rVV10 without spin, by our plane-wave PAW DFT code. That relaxed the cell's atoms again at its volume, to 0.003 eV/Å, and found its force constants by perturbation theory, at 500 eV and Γ. They were interpolated to 4×4×4 wavevectors, with the long-ranged forces of the Born charges. A mode's diffusivity sums its couplings to the others by the heat flux, and we gave that sum's delta function a Gaussian's standard deviation of 1.6 meV, which is four spacings of the lower half of the modes. The modes have Bose–Einstein statistics, and the structure is frozen at every temperature. Anharmonicity, the long free paths of sound waves, any electrons' heat and a film's interfaces are left out.", "known_error": "It usually reads low, and it failed its check on films. For about 55 bulk oxide glasses at room temperature, it gave a median 0.8 of the measured value, and 0.65 to 1.1 for eight in ten. About a quarter of those were measured as diffusivities, which we multiplied by our own heat capacities. For 19 oxide and nitride films the median was 0.8 too, but that range was 0.5 to 1.6, and it predicted the changes between one laboratory's films no better than assuming none. In–Zn and In–Ga–Zn oxides read 0.45 to 0.75, and no oxide of Hf or Zr could be checked. Other temperatures are nearly unchecked, and the cold values can be much lower still, as Si₃N₄'s was at 100 K.", "at_300_k_w_per_m_k": 1.05, "along_x_y_and_z_at_300_k_w_per_m_k": [1.07, 1.04, 1.03], "by_temperature_w_per_m_k": {"100 K": 0.437, "150 K": 0.658, "200 K": 0.827, "250 K": 0.952, "300 K": 1.05, "400 K": 1.17, "500 K": 1.24, "600 K": 1.29}}, "dielectric_response": {"method": "Perturbation theory in r²SCAN+rVV10 by our DFT code, on a shifted 2×2×2 mesh, with the ions' part from the harmonic modes at Γ. One soft mode can dominate that part in a cell.", "known_error": "These weren't themselves checked against measurements. In 356 oxide cells both constants were a median 2% above those of a method in VASP, whose static constant erred by about 25% against measured oxides. That one was 1.6 to 1.8 times too high for five of nine films with much La or Zr, and only 0.4 to 0.6 of the four highest measured constants, those of Nb₂O₅, SrTa₂O₆, LaLuO₃ and a bismuth borate.", "electronic_dielectric_constant": 2.59, "static_dielectric_constant": 6.34, "mean_born_charges_e": {"Al": 2.76, "O": -1.7, "P": 3.52}}, "run_times": ["r²SCAN+rVV10 relaxation, perturbation theory with a field and Allen–Feldman sums in our DFT code (98 atoms): 326 s on 16 vCPUs (AMD EPYC)."]}